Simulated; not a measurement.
{"material": "amorphous SiO₂/largely crystalline HfO₂ with an oxide layer of 50% Rb and 50% Zr", "family": "dipole layers between amorphous silica and largely crystalline hafnia", "design": {"dopant": "Rb", "codopant": "Zr", "share": 50}, "added_cations_1e14_per_cm2": {"Rb": 3.63, "Zr": 3.63}, "method": "Learned potentials made this structure. NEP89 quenched the two films, and PET-MAD relaxed them, and then, with every mass set to 25 u, melted the middle of the stack at 5000 K, held it at 3200 K for 4.5 ps, cooled it to 1400 K in 9 ps and then to 100 K, and relaxed it. r²SCAN at 500 eV (PAW, Γ point, dipole correction) then relaxed it for up to 12 steps, towards 0.12 eV/Å. Atoms tagged 0 stayed where the potentials put them, and those tagged 2 moved as one body. The undoped stacks' and crystalline oxides' values were calculated beforehand in the DFT code, with the same PAW files. A threshold shift is the vacuum step of a blank, which is the same stack with a layer of HfO₂, less this stack's.", "check_against_measurements": "This method missed its check: for six elements, differences between mean shifts were 0.32 V off, where 0.25 was allowed and predicting no change gives 0.44. That supports a large change's direction, and not its size. The other quantities are unchecked. No measured shift was compared for Rb. No measured shift was compared for Zr.", "limits": "There is no silicon channel, gate metal or fixed charge, and the layer was put at the interface by hand. The potentials have no explicit long-range electrostatics. PET-MAD's energies favour large dipoles more than r²SCAN's do, so it probably exaggerates differences between layers. The slab's free faces can set its gap. The melt's height is fixed by an assumed volume for each oxide, which the added thickness mostly repeats.", "note": "This is one small glass. Its step scatters from glass to glass by 0.6 to 1.2 V, depending on the layer, so only the mean of many is a prediction. A state's shares are as the DFT code divides it among the atoms, and another division would give other shares.", "zero_of_the_shifts": "The blank only adds HfO₂ to HfO₂, which should shift nothing, yet its vacuum step lies 0.26 ± 0.05 V from that of the stack with no layer, for an unknown cause. So the zero of these shifts is unsure by about that much, and those from the blank were mostly more negative than the measured ones.", "threshold_shift_of_all_cells_V": {"mean": -1.13, "standard_error": 0.084, "cells": 127, "mean_from_the_stack_with_no_layer": -0.869}, "r2SCAN": {"vacuum_step_hafnia_less_silica_eV": -0.902, "slab_gap_eV": 4.196, "highest_filled_state_shares": {"Si": 0.0, "O": 0.95, "Hf": 0.04, "Rb": 0.0, "Zr": 0.0}, "lowest_empty_state_shares": {"Si": 0.05, "O": 0.46, "Hf": 0.02, "Rb": 0.13, "Zr": 0.34}, "threshold_shift_V": -0.792, "largest_force_left_eV_per_angstrom": 0.087, "dopants": {"Rb": {"effective_coordination_number": 6.52, "oxygen_bond_angstrom": 2.98, "share_of_its_oxygens_on_Si": 0.64, "share_of_its_oxygens_on_Hf": 0.44}, "Zr": {"effective_coordination_number": 5.71, "oxygen_bond_angstrom": 2.097, "share_of_its_oxygens_on_Si": 0.38, "share_of_its_oxygens_on_Hf": 0.67}}, "Si_O_Si_bridges": 43, "oxygens_on_one_Si": 10, "O_O_bonds": 0}, "structure_from_the_learned_potentials": {"cell_angstrom": [10.5, 10.5, 29.0], "elements": "Si O O O O O Si O O O O O Si Si O Si O O O Si O O O Si O Si Si Si O O Si Si O Si Si Si O O O Si Si O Si O O Si O O O O O Si O Si O O O O Si O Si O Si O O O O O O O O O O O O O O O Hf Hf O O O O O Hf Hf Hf Hf O O O O O O O Hf O Hf Hf O Hf O Hf Hf O O O O O Hf O O O O O O Hf O O O Hf O O Hf Hf O Hf O O Hf O Hf Hf O Hf O O O O O O Hf Hf O Rb Zr O Zr O O O Rb O Rb Rb O Zr Zr O O O", "tags": "110111110011111110000100100001110110001000001000001010101010001011100111111222121221212111212211212222212221112112122112121111122212212211122211111111111111111111", "positions_angstrom": [[8.607, 7.097, 13.264], [1.177, 4.972, 13.614], [5.498, 1.942, 7.617], [7.813, 6.03, 14.17], [7.699, 4.801, 16.338], [3.447, 8.463, 9.494], [2.656, 7.055, 9.139], [3.085, 6.019, 10.288], [8.62, 5.064, 6.517], [3.021, 6.167, 7.823], [5.384, 2.492, 11.765], [1.424, 3.75, 10.982], [4.81, 8.791, 10.33], [6.812, 5.023, 15.02], [7.85, 8.511, 13.699], [6.731, 8.73, 14.988], [4.799, 7.642, 11.525], [2.45, 4.68, 5.614], [6.457, 4.384, 7.846], [3.416, 8.642, 6.078], [3.221, 0.674, 7.257], [8.142, 5.822, 9.152], [1.993, 8.897, 6.874], [6.089, 3.212, 6.795], [7.646, 8.713, 16.324], [8.752, 9.887, 7.139], [2.376, 6.126, 6.309], [6.188, 8.374, 7.629], [5.011, 3.895, 5.791], [3.014, 1.453, 12.198], [10.443, 3.122, 11.1], [5.737, 4.044, 12.274], [9.232, 0.253, 5.84], [8.148, 5.372, 10.719], [1.323, 6.555, 13.678], [0.744, 7.982, 7.401], [3.233, 3.182, 7.61], [9.786, 8.64, 7.312], [1.108, 7.537, 8.937], [7.53, 5.58, 7.633], [8.826, 3.444, 6.418], [0.48, 1.343, 7.457], [0.002, 1.269, 5.898], [3.533, 9.895, 5.048], [0.01, 2.46, 12.616], [3.462, 3.5, 6.01], [7.404, 2.807, 5.947], [4.726, 8.61, 7.011], [8.807, 0.345, 8.459], [3.287, 2.171, 5.104], [8.449, 6.662, 11.695], [3.953, 1.818, 8.159], [6.486, 3.939, 13.726], [2.821, 0.724, 5.651], [4.393, 5.032, 12.325], [9.991, 2.781, 5.491], [2.443, 7.006, 12.531], [9.069, 2.975, 7.96], [3.718, 6.399, 11.713], [6.768, 6.92, 7.211], [9.789, 1.638, 8.518], [0.836, 6.633, 6.47], [4.273, 1.354, 11.236], [7.237, 9.408, 6.965], [3.851, 1.687, 9.72], [10.187, 1.9, 10.045], [5.481, 7.692, 14.949], [3.229, 7.18, 5.397], [1.272, 0.677, 5.137], [9.25, 4.212, 10.962], [6.713, 4.725, 11.169], [6.032, 8.611, 9.259], [8.976, 5.271, 20.186], [3.781, 5.307, 20.25], [6.302, 5.271, 20.035], [10.104, 5.292, 23.903], [2.047, 5.298, 23.942], [7.615, 3.55, 22.134], [2.496, 1.77, 18.592], [0.899, 0.042, 23.523], [0.981, 1.746, 20.032], [10.141, 3.542, 21.946], [2.048, 8.792, 23.942], [3.746, 1.843, 20.276], [4.848, 5.304, 23.884], [10.409, 10.488, 19.796], [3.479, 8.797, 22.408], [10.414, 3.531, 19.815], [4.062, 3.49, 16.085], [3.796, 8.746, 20.235], [4.85, 1.803, 23.886], [1.37, 10.493, 18.225], [10.141, 7.044, 21.946], [4.89, 7.049, 21.925], [5.266, 5.226, 15.558], [8.984, 1.775, 20.307], [8.732, 5.3, 22.43], [0.99, 5.308, 20.028], [8.731, 1.8, 22.43], [0.899, 7.045, 23.524], [7.617, 7.052, 22.134], [6.14, 0.052, 23.518], [4.848, 8.801, 23.882], [2.595, 8.829, 18.561], [0.9, 3.544, 23.525], [2.361, 0.044, 22.124], [4.889, 3.547, 21.929], [2.892, 5.203, 16.556], [9.15, 7.064, 18.199], [3.216, 3.225, 14.36], [6.141, 3.551, 23.517], [3.965, 6.978, 18.198], [6.342, 8.82, 19.866], [7.288, 5.302, 23.947], [3.914, 0.1, 18.444], [2.363, 3.547, 22.127], [10.104, 8.8, 23.902], [7.808, 8.671, 18.377], [3.912, 3.522, 18.284], [2.05, 1.793, 23.942], [6.337, 1.732, 20.147], [6.141, 7.052, 23.514], [1.374, 3.519, 18.284], [9.006, 8.757, 20.219], [5.253, 7.007, 19.791], [7.728, 5.206, 18.452], [3.48, 8.946, 16.558], [3.48, 1.796, 22.41], [7.291, 1.803, 23.952], [7.613, 0.053, 22.136], [5.202, 3.518, 19.852], [7.288, 8.803, 23.948], [3.479, 5.299, 22.41], [5.254, 0.032, 19.898], [2.36, 7.047, 22.123], [8.731, 8.802, 22.428], [9.002, 0.038, 18.292], [9.112, 3.406, 18.279], [1.052, 8.795, 20.043], [4.888, 0.05, 21.929], [10.108, 1.794, 23.898], [10.139, 0.04, 21.943], [10.416, 7.071, 19.786], [7.792, 1.795, 18.684], [5.626, 2.214, 16.071], [3.334, 9.565, 13.622], [2.509, 5.286, 18.611], [6.424, 0.229, 18.021], [4.928, 0.462, 16.549], [6.622, 6.947, 18.227], [6.616, 3.456, 18.382], [10.253, 7.207, 13.576], [0.015, 9.002, 16.043], [3.158, 1.633, 16.588], [10.457, 4.684, 16.083], [7.804, 1.162, 13.058], [5.977, 10.184, 14.891], [1.933, 3.176, 12.874], [3.879, 6.988, 16.053], [1.434, 7.106, 18.23], [2.037, 7.216, 14.971], [4.854, 10.272, 11.097]]}, "structure_after_r2SCAN": {"cell_angstrom": [10.5, 10.5, 29.0], "elements": "Si O O O O O Si O O O O O Si Si O Si O O O Si O O O Si O Si Si Si O O Si Si O Si Si Si O O O Si Si O Si O O Si O O O O O Si O Si O O O O Si O Si O Si O O O O O O O O O O O O O O O Hf Hf O O O O O Hf Hf Hf Hf O O O O O O O Hf O Hf Hf O Hf O Hf Hf O O O O O Hf O O O O O O Hf O O O Hf O O Hf Hf O Hf O O Hf O Hf Hf O Hf O O O O O O Hf Hf O Rb Zr O Zr O O O Rb O Rb Rb O Zr Zr O O O", "tags": "110111110011111110000100100001110110001000001000001010101010001011100111111222121221212111212211212222212221112112122112121111122212212211122211111111111111111111", "positions_angstrom": [[8.78, 6.74, 13.27], [1.353, 4.654, 13.604], [5.498, 1.942, 7.617], [8.067, 5.62, 14.189], [7.91, 4.222, 16.252], [3.468, 8.372, 9.53], [2.643, 6.999, 9.162], [3.071, 5.912, 10.267], [8.62, 5.064, 6.517], [3.021, 6.167, 7.823], [5.426, 2.296, 11.717], [1.56, 3.499, 11.009], [4.856, 8.646, 10.335], [7.003, 4.619, 14.99], [8.002, 8.118, 13.71], [6.866, 8.19, 14.959], [4.874, 7.451, 11.476], [2.45, 4.68, 5.614], [6.457, 4.384, 7.846], [3.416, 8.642, 6.078], [3.221, 0.674, 7.257], [8.185, 5.757, 9.139], [1.993, 8.897, 6.874], [6.089, 3.212, 6.795], [7.765, 8.151, 16.303], [8.752, 9.887, 7.139], [2.376, 6.126, 6.309], [6.188, 8.374, 7.629], [5.011, 3.895, 5.791], [3.062, 1.162, 12.152], [10.535, 2.967, 11.115], [5.837, 3.832, 12.184], [9.232, 0.253, 5.84], [8.244, 5.198, 10.669], [1.475, 6.232, 13.699], [0.744, 7.982, 7.401], [3.233, 3.182, 7.61], [9.786, 8.64, 7.312], [1.11, 7.519, 8.936], [7.53, 5.58, 7.633], [8.826, 3.444, 6.418], [0.48, 1.343, 7.457], [0.002, 1.269, 5.898], [3.533, 9.895, 5.048], [0.049, 2.279, 12.62], [3.462, 3.5, 6.01], [7.404, 2.807, 5.947], [4.726, 8.61, 7.011], [8.807, 0.345, 8.459], [3.287, 2.171, 5.104], [8.552, 6.433, 11.691], [3.953, 1.818, 8.159], [6.596, 3.676, 13.62], [2.821, 0.724, 5.651], [4.51, 4.839, 12.235], [9.991, 2.781, 5.491], [2.57, 6.766, 12.572], [9.069, 2.975, 7.96], [3.8, 6.204, 11.67], [6.768, 6.92, 7.211], [9.789, 1.638, 8.518], [0.836, 6.633, 6.47], [4.328, 1.16, 11.199], [7.237, 9.408, 6.965], [3.888, 1.56, 9.704], [10.25, 1.797, 10.027], [5.675, 7.092, 14.841], [3.229, 7.18, 5.397], [1.272, 0.677, 5.137], [9.407, 4.102, 10.891], [6.829, 4.49, 11.083], [6.066, 8.533, 9.253], [9.213, 4.638, 20.114], [4.019, 4.685, 20.187], [6.534, 4.643, 19.975], [10.348, 4.654, 23.844], [2.291, 4.659, 23.883], [7.859, 2.911, 22.075], [2.697, 1.167, 18.547], [1.143, -0.596, 23.464], [1.213, 1.127, 19.979], [10.386, 2.903, 21.886], [2.292, 8.153, 23.883], [3.98, 1.235, 20.213], [5.093, 4.665, 23.825], [10.624, 9.872, 19.738], [3.724, 8.158, 22.348], [10.637, 2.915, 19.75], [4.266, 2.928, 16.032], [4.029, 8.121, 20.178], [5.094, 1.165, 23.826], [1.571, 9.882, 18.16], [10.385, 6.405, 21.887], [5.134, 6.41, 21.866], [5.474, 4.708, 15.612], [9.227, 1.147, 20.245], [8.976, 4.661, 22.371], [1.227, 4.688, 19.972], [8.976, 1.161, 22.37], [1.144, 6.406, 23.465], [7.861, 6.413, 22.075], [6.384, -0.587, 23.458], [5.093, 8.163, 23.822], [2.808, 8.219, 18.531], [1.145, 2.905, 23.465], [2.605, -0.595, 22.065], [5.133, 2.908, 21.87], [3.076, 4.646, 16.499], [9.368, 6.437, 18.131], [3.357, 2.802, 14.32], [6.386, 2.912, 23.458], [4.171, 6.388, 18.145], [6.559, 8.213, 19.791], [7.533, 4.663, 23.888], [4.098, -0.49, 18.415], [2.608, 2.908, 22.068], [10.348, 8.162, 23.842], [8.021, 8.022, 18.339], [4.127, 2.924, 18.214], [2.295, 1.155, 23.883], [6.575, 1.122, 20.12], [6.386, 6.413, 23.455], [1.582, 2.91, 18.22], [9.24, 8.123, 20.155], [5.471, 6.385, 19.735], [7.939, 4.571, 18.401], [3.764, 8.392, 16.534], [3.725, 1.158, 22.351], [7.536, 1.164, 23.893], [7.858, -0.585, 22.076], [5.423, 2.903, 19.793], [7.533, 8.164, 23.889], [3.724, 4.66, 22.35], [5.472, -0.568, 19.843], [2.605, 6.408, 22.064], [8.976, 8.164, 22.369], [9.199, -0.587, 18.237], [9.328, 2.778, 18.209], [1.283, 8.186, 19.997], [5.132, -0.589, 21.87], [10.353, 1.155, 23.839], [10.384, -0.598, 21.884], [10.646, 6.447, 19.725], [8.006, 1.177, 18.644], [5.8, 1.624, 15.899], [3.422, 9.282, 13.66], [2.732, 4.678, 18.555], [6.604, -0.318, 17.969], [5.098, -0.121, 16.531], [6.833, 6.314, 18.177], [6.82, 2.826, 18.308], [10.42, 6.872, 13.564], [0.147, 8.567, 16.012], [3.346, 1.065, 16.52], [10.663, 4.221, 16.058], [7.69, 1.063, 13.668], [6.073, 9.612, 14.87], [2.022, 2.851, 12.876], [4.067, 6.433, 16.004], [1.642, 6.499, 18.187], [2.18, 6.798, 15.031], [4.926, 10.106, 11.091]]}, "run_times": ["melt and quench of 2 cells with the learned potential PET-MAD, 64 runs (162 atoms): 2,123 to 4,220 s each on 4 vCPUs (AMD EPYC, Intel Xeon).", "r²SCAN relaxation, 127 runs (162 atoms): 100 to 1,238 s each on 16 vCPUs (AMD EPYC, Intel Xeon).", "HSE06 single point, 4 runs (162 atoms): 411 to 592 s each on 16 vCPUs (AMD EPYC)."]}